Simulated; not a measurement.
{"formula": "Ba4Ge2O", "space_group": "P2_1/m", "property": "relaxed structure and formation energy", "method": {"name": "r²SCAN", "program": "dft", "known_error": "On alloys and other crystals with few anions or none in our tests, it missed measured formation enthalpies by 0.05 eV per atom and volumes by 1.5% on average. Its competing phases and elements may have used any of our builds. Put on one zero, their energies agreed within 0.13 meV per atom in nine of ten, but about one magnetic run in fifty ended in another state."}, "notes": ["A learned potential took the relaxation's first steps, and DFT finished it. No distortion of lower symmetry was looked for, except any that an order of spins or orbitals brings, so the crystal may be unstable against one.", "The hull is built from a list of measured and predicted phases of these elements, in the same method. Most of those were relaxed by a learned potential and then loosely by DFT, which in a few left the potential's cell as it was.", "A label such as Ba1 counts that element's sites, in the structure's order.", "The formation energy is relative to bcc Ba, diamond Ge and O₂ molecules.", "Our list of phases has no other structure of this formula, so none was compared."], "caution": "Some of these results are doubtful; see the notes after them.", "values": {"formation_energy_eV_per_atom": -1.183, "energy_above_hull_meV_per_atom": 106, "cohesive_energy_eV_per_atom": 3.86, "band_gap_eV": 0.0, "states_at_fermi_level_per_eV_per_atom": 0.17, "unenhanced_sommerfeld_coefficient_mJ_per_K2_per_mol_of_atoms": 0.39, "density_g_per_cm3": 4.84, "volume_Å3_per_atom": 34.83, "magnetic_order": "none", "dimensions_of_bonding": 3, "is_polar": false, "nearest_neighbours_Å": {"Ba–O": 2.43, "Ge–Ge": 2.68}, "neighbours": {"Ba1": "1 O at 2.51 Å and 2 Ge at 3.34 and 3.39 Å [2 more Ge at 3.93 Å]", "Ba2": "1 O at 2.43 Å and 1 Ge at 3.44 Å (O–Ba–Ge 87°) [1 more Ge at 3.68 Å]", "Ba3": "1 O at 2.47 Å and 3 Ge (1 at 3.42, 1 at 3.45 and 1 at 3.46 Å) [1 more Ge at 3.61 Å]", "Ge1": "1 Ge at 2.68 Å and 5 Ba (1 at 3.39, 2 at 3.42 and 2 at 3.46 Å) [1 more Ba at 3.68 Å]", "Ge2": "1 Ge at 2.68 Å and 4 Ba (1 at 3.34, 1 at 3.44 and 2 at 3.45 Å) [2 more Ba at 3.61 Å]", "O": "4 Ba (1 at 2.43, 2 at 2.47 and 1 at 2.51 Å) [OBa₄ tetrahedron, angles 98 to 116°]"}, "shortest_distances_of_other_pairs_Å": {"Ba–Ba": 3.7}, "lowest_mixture_of_other_formulas": [{"formula": "Ba3GeO", "space_group": "Pnma", "share_of_atoms": 0.714, "formation_energy_eV_per_atom": -1.517, "structure_is_from": "the Materials Project"}, {"formula": "BaGe", "space_group": "Cmcm", "share_of_atoms": 0.286, "formation_energy_eV_per_atom": -0.719, "structure_is_from": "the Materials Project"}], "energy_above_that_mixture_meV_per_atom": 106}, "structure": {"cell": {"a": 7.909, "b": 7.438, "c": 8.542, "beta": 103.99}, "sites": [["Ba", "2e", 0.0587, 0.25, 0.3841], ["Ba", "2e", 0.5886, 0.25, 0.465], ["Ba", "4f", 0.2726, 0.501, 0.0637], ["Ge", "2e", 0.0084, 0.25, 0.7674], ["Ge", "2e", 0.3407, 0.25, 0.7454], ["O", "2e", 0.3155, 0.25, 0.259]], "relaxed_in": "r²SCAN", "before_relaxation": {"source": "a calculated one from the Alexandria database", "space_group": "P2_1/m", "cell": {"a": 7.989, "b": 7.579, "c": 8.622, "beta": 103.91}, "sites": [["Ba", "2e", 0.0623, 0.25, 0.3866], ["Ba", "2e", 0.59, 0.25, 0.4647], ["Ba", "4f", 0.2719, 0.5007, 0.0629], ["Ge", "2e", 0.0093, 0.25, 0.7682], ["Ge", "2e", 0.3432, 0.25, 0.7475], ["O", "2e", 0.3156, 0.25, 0.2581]]}}, "notes_on_the_results": {"notes": ["The states at the Fermi level are averaged over about 0.1 eV. Its bands overlap so little that this average may be what gives it most of them, so they and the Sommerfeld coefficient are only rough.", "In a separate calculation of its elastic constants at 0 K, a strain lowered the structure's energy, so it came out mechanically unstable. These values are for it undistorted.", "The strongest bonds, judged by their lengths, form a three-dimensional network only if contacts that aren't among the listed neighbours are counted too, of which the shortest is Ba–Ge at 3.61 Å.", "No moments survive from a start with parallel spins.", "It has no gap, as the valence and conduction bands overlap, by at least 0.16 eV.", "Its bands, in r²SCAN, touch or overlap only slightly, and that functional can close a real gap."]}, "run_times": {"relaxation_and_ground_state": ["The learned potential PET-MAD, first guess at the structure, which DFT may not use (14 atoms): 20 s on 4 vCPUs (AMD EPYC).", "r²SCAN single point, 4 runs (14 atoms): from 12 s (72 k-points, light settings) to 58 s (200 k-points) on 4 vCPUs, summing to 2.6 min.", "r²SCAN relaxation (14 atoms, 90 k-points, 6 steps): 4 s on one H100 GPU.", "r²SCAN single point with band energies (14 atoms, 96 k-points, bands at 180 k-points): 28 s on 16 vCPUs (Intel Xeon).", "r²SCAN single point with band energies, 2 runs (14 atoms, 96 k-points): 26 s (bands at 35 k-points) and 39 s (bands at 20 k-points) on 4 vCPUs.", "Together these used 24 vCPU-minutes and 4 s of an H100."]}}